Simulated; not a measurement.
{"formula": "LaCuTeS", "space_group": "P2_1/c", "property": "self-trapping of a carrier as a small polaron", "of": {"carrier": "hole"}, "method": {"name": "r²SCAN supercell at one k-point, searched from several distortions in PBEsol, with the carrier's self-interaction avoided by taking its energy from an orbital of the distorted, neutral cell and its forces from a run with a twentieth of it", "program": "VASP 6.6.1, with our DFT code for the permittivities", "known_error": "In 34 cases in oxides and halides, of which only three were free holes, it agreed with measurement on whether a carrier traps itself."}, "notes": ["A starting distortion around a single atom was calculated for Cu, Te and S, and for no other element.", "The values leave out spin–orbit coupling.", "The remaining notes are on the crystal's structure and ground state.", "r²SCAN puts Cu's and Ag's filled d levels too high, so such a compound's gap is typically 0.6 to 1.1 eV too narrow, and can close.", "With spin–orbit coupling a gap in r²SCAN is usually too narrow, so it needn't be nearer the real one than the gap without."], "values": {"trapping_energy_eV": 0.0}, "structure": {"cell": {"a": 6.514, "b": 7.792, "c": 7.512, "beta": 94.69}, "sites": [["La", "4e", 0.1428, 0.0292, 0.2765], ["Cu", "4e", 0.4289, 0.6541, 0.4564], ["Te", "4e", 0.3805, 0.1088, 0.7228], ["S", "4e", 0.0948, 0.7277, 0.4999]], "relaxed_in": "r²SCAN", "starting_structure": "a measured one from the Crystallography Open Database"}, "ground_state": {"method": "r²SCAN", "program": "our DFT code", "energy_above_hull_meV_per_atom": 0, "magnetic_order": "none"}, "notes_on_the_results": {"notes": ["The supercell has 48 atoms, and its images lie 10.2 Å apart. In that cell, at one mean-value k-point, away from Γ, VASP relaxed seven starting distortions with PBEsol, in which none bound the hole, and then the likeliest of them with r²SCAN. In r²SCAN, at that k-point, the undistorted cell's highest filled orbital is 42% on Cu, 34% on Te, 17% on S and 8% on La, counting only what lies within spheres about the atoms.", "No self-trapped hole was found. From the likeliest starting structure it spread too far to count as localised in both functionals, even when the forces that it exerts on the atoms were artificially increased. So the trapping energy is given as 0. A large polaron, wider than the cell, isn't ruled out."]}, "run_times": {"this_property": ["Our DFT code, r²SCAN single point (16 atoms, 24 k-points): 17 s on 4 vCPUs (AMD EPYC).", "Our DFT code, r²SCAN DFPT Γ-point phonons, permittivity and Born charges with their ground state (16 atoms, 112 k-points, further k-points of its own for the field's response): 10 min on 16 vCPUs (AMD EPYC)."]}}